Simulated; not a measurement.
{"property": "capture of carriers at a defect's level", "host": "wurtzite AlN", "formula": "AlN", "space_group": "P6_3mc", "defect": "C on a site of Al", "symbol": "C_Al", "level": "(-1/-2)", "series": ["Capture at the levels of C_Al in wurtzite AlN", "Capture at the (-1/-2) level of C_Al in wurtzite AlN, alone and with a neighbouring defect", "Capture at the (-1/-2) level of defects on a site of Al in wurtzite AlN", "Capture at the (-1/-2) level of C on a cation's site, in several hosts"], "method": "Every value is calculated by DFT, and not measured, in our plane-wave PAW DFT code. Each is under its method's name: the screened hybrid HSE06; DD-r²SCAN, which is r²SCAN with a share of 1/ε∞ = 0.236 of unscreened exact exchange; the middle-range hybrid HISS; or plain r²SCAN, whose gap is too narrow. The cell has 160 sites, on r²SCAN's lattice, with one mean-value k-point and smooth cutoffs centred on 480 eV (HSE06 and HISS) and 510 eV (DD-r²SCAN and r²SCAN). Each charge's start came from a search of many sites, shapes and spins in r²SCAN and HSE06. HSE06 relaxed those starts. To find two states that a downhill path joins, one charge's structure is then given the other charge and relaxed. Each method relaxed both states at those spins, and followed each along the line through the minima, with closed shells kept unpolarised. Lower electronic states were searched for at both minima's structures, and not at the other points. The points take a looser SCF tolerance than the default, which moved a test's energy by under 0.2 meV. Where the carrier leaves its orbital on the defect, the difference of the two curves is extended as a straight line. Levels have Kumagai and Oba's correction (Phys. Rev. B 89, 195205), and count from that method's own band edges. The ions beyond the cell are added, as a second vibration that a point charge displaces, to the relaxation energies, Huang–Rhys factors, light, barriers and cross-sections. Cross-sections follow Alkauskas, Yan and Van de Walle (Phys. Rev. B 90, 075202), on each method's anharmonic curves. All take HSE06's electron–phonon coupling with the bands within 26 meV of the edge, uncorrected for the cell's charge, and a point charge's Sommerfeld factor at HSE06's harmonic mean mass. That analysis is by our own code. There is no spin–orbit coupling, dispersion term, vibrational entropy or narrowing of the gap by vibrations.", "lab_check": {"result": "This kind missed most of the marks that were set before it was compared with measurements. Only its levels passed. The figures are HSE06's, mostly for Si, Ge and GaN, and no gate oxide or silicon nitride was checked.", "levels": "Passed in HSE06 and DD-r²SCAN, and missed in the other two. 55 of 57 were found, and missed by 0.13 eV on average (10% of the gap), and by up to 0.67. DD-r²SCAN's missed by 0.13, HISS's by 0.18 and r²SCAN's by 0.28. Differences within a host missed by 0.14 eV, which is 90% of their mean size, though those over 0.2 eV had the right sign in 93% of pairs. The only three in oxides (Ga₂O₃ and ZnO) were all about 0.4 eV too shallow (34 to 71% of their depth). HSE06's gaps of GaN and AlN are 8% too narrow, and the other hybrids' 5 to 16% too wide. Oxides' gaps may be further off.", "relaxation_energies": "Missed. 20 were too large by 0.17 eV on average (53% of the measured mean), as an offset and not a factor, and the other hybrids' were larger still. In GaN about 0.07 eV of that comes from how the measured ones are defined. Changes within a host were good to 28%, and those over 0.1 eV had the right sign in 96% of pairs. Ten phonon energies were 37% too low, largely as they leave out the ions beyond the cell.", "light": "Missed. All 16 energies were too low, by 0.45 eV on average (17%; DD-r²SCAN's missed by 12% and HISS's by 11%) and by up to 1.3 in ZnO, though changes over 0.2 eV within a host all had the right sign. Ten widths in GaN were within 11% on average, but their order was unreliable.", "cross_sections": "Missed badly. 30 of 44 got a value. The 16 that release under three times their relaxation energy were off by a median factor of 10, and by up to 10⁵. The other 14 were off by a median factor of about 6,000, and by up to 10¹⁰ or more, nearly all too low, as were all 7 at attractive centres.", "barriers": "Missed. The cross-sections' own had a value for only 11, which missed by 0.02 eV on average, or as much as their size. Of the 16 classical barriers on the curves, 8 were under 0.1 eV, and the rest were 0.12 to 2.3 eV. So a high barrier or a small cross-section here doesn't show that the real capture is slow."}, "known_error": "A random sample, of 69 levels of 25 defects, was repeated in HSE06 in a cell about twice as large, at one k-point. In gaps over 2 eV the levels moved by 0.3% of the gap on average, the relaxation energies by 1.5% of their mean and the barriers by 5% of theirs. In narrower gaps those were 1.3%, 7% and 27%, the last mostly in a few cases. Cross-sections typically moved under twofold, but at worst by over 10⁵ (in Ge). By the later, fuller set of those repeats, about one in nine distances between the minima, and one in seven Huang–Rhys factors, moved by 10% or more. Searching 26 crossings in all coordinates changed their barriers by about 20% of their mean, and lowered 5 by over 0.1 eV. In a small cell, VASP's HSE06 repeated 172 sums of the two relaxation energies to 0.3% of their mean in the wider gaps, and to 0.5% in the narrower. In one more it ended in another electronic state, and was 55% higher. A barrier that rests on an extended curve is rough. Searching 47 defects again, with three times the random moves, found a state that was over 0.1 eV lower at 5 of their 154 stable charges (3%), all in oxides.", "definitions": "Q is the mass-weighted distance along the straight line from the higher charge's minimum (x = 0) to the lower's (x = 1). A charge's relaxation energy is its energy at the other's structure above its own minimum. Its phonon energy is from the cell's curvature along Q about that minimum, and its Huang–Rhys factor counts the phonons in its relaxation. A barrier on the curves is the least classical energy at which the two states meet, with the carrier at its band's edge. Tunnelling or a crossing off the line can make a real activation energy far lower, and a repulsive centre's field adds to it. Marcus's is (released − λ)²/4λ, for the mean relaxation energy λ, where the two are within twofold. A capture is inverted if it releases more than the final charge's relaxation energy. Light's energies are vertical ones, between the level and that band's edge. They're given where they lie in the gap and both charges keep the carrier on the defect, and don't show that it glows. A width is at half height, for a Gaussian. It takes one vibration along the line for all those in the cell, and so is narrower than they would give wherever soft and stiff ones both take part. A cross-section is for direct capture by many phonons alone, into one final structure, and is the coefficient over √(3kT/m), with the density-of-states mass. It leaves out capture through excited or hydrogen-like states, other vibrations, Auger capture and light, so a real one can be far larger. The carrier is taken to be in its band, though many oxides trap holes by themselves. A host's atom between the sites, with an empty site beside it, has sometimes just swung aside by about 1 Å, with its bonds whole. A small v is a vacancy.", "notes_with_values_in_HSE06_unless_they_name_another_method": ["Some of these results are doubtful; see the notes after them."], "band_gap_eV": {"HSE06": 5.59, "DD-r²SCAN": 6.65, "HISS": 6.62, "r²SCAN": 4.91}, "level_above_valence_band_eV": {"HSE06": 5.12, "DD-r²SCAN": 5.37, "HISS": 5.46, "r²SCAN": 4.39}, "distance_between_the_minima_u½Å": {"HSE06": 4.8, "DD-r²SCAN": 4.74, "HISS": 4.81, "r²SCAN": 4.64}, "longest_move_of_an_atom_Å": {"HSE06": 0.93, "DD-r²SCAN": 0.91, "HISS": 0.93, "r²SCAN": 0.9}, "part_of_each_relaxation_energy_from_ions_beyond_the_cell_eV": 0.2, "states": [{"charge": -1, "net_spin_μB": 0, "structure_in_HSE06": "One C lies 0.98 Å from a 4-fold site of Al, with 3 N at 1.56 to 1.58 Å and 2 Al at 2.23 Å.", "relaxation_energy_eV": {"HSE06": 1.65, "DD-r²SCAN": 1.6, "HISS": 1.67, "r²SCAN": 1.5}, "phonon_energy_meV": {"HSE06": 70, "DD-r²SCAN": 68, "HISS": 72, "r²SCAN": 64}, "Huang_Rhys_factor": {"HSE06": 23.0, "DD-r²SCAN": 22.0, "HISS": 22.0, "r²SCAN": 22.0}}, {"charge": -2, "net_spin_μB": 1, "structure_in_HSE06": "One C lies between the sites, with 2 N at 1.53 Å and 2 Al at 2.13 Å. A 4-fold site of Al is empty, 1.06 Å from the C. Of the host's other atoms, these have drawn together: N–Al from 3.08 to 2.16 Å.", "relaxation_is_a_rough_one_from_an_extended_curve_in": "HSE06, DD-r²SCAN, HISS and r²SCAN", "relaxation_energy_eV": {"HSE06": 2.65, "DD-r²SCAN": 2.93, "HISS": 3.08, "r²SCAN": 2.32}, "phonon_energy_meV": {"HSE06": 41, "DD-r²SCAN": 42, "HISS": 43, "r²SCAN": 40}, "Huang_Rhys_factor": {"HSE06": 62.0, "DD-r²SCAN": 67.0, "HISS": 69.0, "r²SCAN": 55.0}}], "electron_capture": {"reaction": "C_Al(-1) + e⁻ → C_Al(-2)", "centre": "repulsive", "energy_released_eV": {"HSE06": 0.47, "DD-r²SCAN": 1.28, "HISS": 1.16, "r²SCAN": 0.51}, "Marcus's_barrier_eV": {"HSE06": 0.33, "DD-r²SCAN": 0.11, "HISS": 0.16, "r²SCAN": 0.26}, "absorbed_light_that_frees_the_carrier_eV": {"HSE06": 2.12, "DD-r²SCAN": 2.88, "HISS": 2.84, "r²SCAN": 2.01}, "direct_multiphonon_cross_section_at_300_K_cm²": {"HSE06": "under 1e-24", "DD-r²SCAN": 7.6e-24, "HISS": "under 1e-24", "r²SCAN": "under 1e-24"}, "in_HSE06": {"coupling_eV_per_u½Å": 0.019, "coupling_taken_at": "C_Al(-2)", "Sommerfeld_factor_at_300_K": 0.0077}}, "hole_capture": {"reaction": "C_Al(-2) + h⁺ → C_Al(-1)", "centre": "attractive", "energy_released_eV": {"HSE06": 5.12, "DD-r²SCAN": 5.37, "HISS": 5.46, "r²SCAN": 4.39}, "barrier_on_the_curves_eV": {"HSE06": "not found, as the level stops moving", "DD-r²SCAN": "not found, as the level stops moving", "HISS": "not found, as the level stops moving", "r²SCAN": "not found, as the level stops moving"}, "Marcus's_barrier_eV": {"HSE06": 1.03, "DD-r²SCAN": 1.06, "HISS": 1.0, "r²SCAN": 0.81}, "emitted_light_eV": {"HSE06": 3.47, "DD-r²SCAN": 3.77, "HISS": 3.78, "r²SCAN": 2.89}, "its_width_at_0_K_eV": {"HSE06": 0.39, "r²SCAN": 0.39}, "no_cross_section": "The curves give none."}, "agreement_between_methods": {"the_level_lies": {"in the gap's upper half": "HSE06, DD-r²SCAN, HISS and r²SCAN"}, "the_electron's_capture_is": {"not inverted": "HSE06, DD-r²SCAN, HISS and r²SCAN"}, "the_hole's_capture_is": {"inverted": "HSE06, DD-r²SCAN, HISS and r²SCAN"}, "range_of_λ_among_the_hybrids_as_percent_of_its_mean": 10}, "atoms_in_HSE06": {"orbital_that_takes_the_carrier": "By Löwdin's projections at x = 0.5 and one k-point, which can make like atoms differ, it has 53% on C1 (mostly p) and 16% on N1 (mostly p), and 2% on the half of the atoms that is furthest from the defect.", "bonds_and_near_distances_that_change_most_Å_from_-1_to_-2": ["N1–C1 1.559 → 2.784", "N1–Al6 3.316 → 2.157", "Al5–N1 1.999 → 1.796", "Al6–N4 1.900 → 2.101", "Al4–N1 1.920 → 1.803", "Al3–N1 1.920 → 1.803"], "columns": "atom | place at x = 0, in Å from the defect's middle | move to x = 1, in Å | moments at x = 0 and 1, in μB | Bader charges likewise", "nearest_atoms": ["C1 | 0.00 0.00 0.00 | 0.00 -0.12 -0.30 | 0.00 0.57 | 0.21 -0.14", "N1 | 0.00 0.76 1.36 | 0.00 0.21 0.90 | 0.00 0.04 | -1.99 -2.44", "N2 | 1.35 0.10 -0.81 | 0.01 -0.05 -0.16 | 0.00 0.08 | -1.99 -2.00", "N3 | -1.35 0.10 -0.81 | -0.01 -0.05 -0.15 | 0.00 0.08 | -1.99 -2.00", "Al1 | 1.40 -1.72 -0.22 | -0.01 -0.01 -0.02 | 0.00 0.03 | 2.48 2.48", "Al2 | -1.41 -1.72 -0.23 | 0.01 -0.01 -0.02 | 0.00 0.03 | 2.48 2.48", "Al3 | 1.55 -0.02 2.18 | -0.02 0.04 0.07 | 0.00 0.01 | 2.48 2.49", "Al4 | -1.55 -0.02 2.18 | 0.02 0.04 0.07 | 0.00 0.01 | 2.48 2.49", "Al5 | 0.00 2.66 1.98 | 0.00 0.11 0.27 | 0.00 0.00 | 2.47 2.48", "Al6 | 0.00 0.93 4.67 | 0.00 0.02 -0.25 | 0.00 0.01 | 2.48 2.49", "N4 | 0.00 0.94 6.58 | 0.00 0.00 -0.05 | 0.00 0.00 | -2.48 -2.47"]}, "curves_in_HSE06": {"columns": "x | Q in u½Å | the cell's energy in eV above its own minimum, of C_Al(-1) | of C_Al(-2). Brackets mark a point that the curve leaves out, as one charge's electrons are changing their state there or before it, and a dash one that wasn't obtained.", "points": ["-0.32 | -1.55 | 2.675 | (4.062)", "-0.26 | -1.25 | 1.456 | (2.911)", "-0.19 | -0.90 | 0.627 | (2.133)", "-0.14 | -0.68 | 0.320 | (1.847)", "0.00 | 0.00 | 0.000 | (1.549)", "0.12 | 0.60 | 0.127 | (1.596)", "0.25 | 1.20 | 0.376 | (1.504)", "0.38 | 1.80 | 0.633 | 1.161", "0.50 | 2.40 | 0.853 | 0.772", "0.62 | 3.00 | 1.028 | 0.449", "0.75 | 3.60 | 1.172 | 0.210", "0.88 | 4.20 | 1.303 | 0.057", "1.00 | 4.80 | 1.450 | 0.000", "1.20 | 5.77 | 1.869 | 0.215", "1.32 | 6.34 | 2.394 | 0.672", "1.43 | 6.86 | 3.242 | 1.481", "1.52 | 7.31 | 4.473 | 2.691"]}, "host_crystal": {"primitive_cell_Å": ["3.1071 0.0000 0.0000", "-1.5536 2.6908 0.0000", "0.0000 0.0000 4.9789"], "supercell_matrix": [[-4, 0, 0], [1, -2, 2], [2, 5, 0]], "nearest_image_Å": 12.4, "means_over_directions_in_r²SCAN": {"optical_permittivity": 4.24, "static_permittivity": 8.23, "mean_longitudinal_optical_phonon_meV": 113}, "masses_of_one_band_and_valley_in_HSE06": {"electron": {"density_of_states": 0.3, "harmonic_mean": 0.3}, "hole": {"density_of_states": 1.6, "harmonic_mean": 0.64}}}, "notes_on_the_results": {"notes_with_values_in_HSE06_unless_they_name_another_method": ["This C_Al(-1) lies 0.06 eV above the lowest that was found at that charge. The level between the two charges' lowest states is at 5.18 eV from the valence band's edge.", "In C_Al(-2), C has left its site.", "C_Al(-2) is never the lowest charge (a negative U), by at least 0.18 eV: -1 and -3 are equal at 4.99 eV from the valence band's edge.", "In HSE06, DD-r²SCAN, HISS and r²SCAN the level stops moving along the line before it reaches the valence band. An excited state, which an extended curve may follow, or other motions could still take it there, so this doesn't show that holes are captured slowly.", "In HSE06 the curves leave out one or more points at or between the minima, from where the energy or slope breaks from their trend, so barriers beyond that are less sure.", "In HSE06, DD-r²SCAN, HISS and r²SCAN an atom moves by over 0.6 Å, so one straight vibration describes the change only roughly."]}, "run_times": ["HSE06 relaxation and search for lower electronic states in our DFT code, 3 runs (160 atoms): 15 to 24 s each on one H100.", "HSE06 in our DFT code: both charges' relaxations, the points of both curves, and the searches for lower electronic states (160 atoms): 133 s on one H100.", "HSE06 relaxation of the perfect supercell, and band edges in the primitive cell, in our DFT code (160 atoms): 16 s on one H200.", "HSE06 electron–phonon couplings with the band edges in our DFT code (160 atoms): 58 s on one H100.", "DD-r²SCAN in our DFT code: both charges' relaxations, the points of both curves, and the searches for lower electronic states (160 atoms): 176 s on one H100.", "DD-r²SCAN relaxation of the perfect supercell, and band edges in the primitive cell, in our DFT code (160 atoms): 17 s on one H200.", "HISS in our DFT code: both charges' relaxations, the points of both curves, and the searches for lower electronic states (160 atoms): 183 s on one H100.", "HISS relaxation of the perfect supercell, and band edges in the primitive cell, in our DFT code (160 atoms): 34 s on one H200.", "r²SCAN in our DFT code: both charges' relaxations, the points of both curves, and the searches for lower electronic states (160 atoms): 592 s on 32 vCPUs (AMD EPYC 9755).", "r²SCAN relaxation of the perfect supercell, and band edges in the primitive cell, in our DFT code (160 atoms): 12 s on one H200."]}